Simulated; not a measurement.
{"title": "N (adatom) + As (top layer) → N (top layer) + As (adatom), on Si(001)-2×1, with its top layer of As, with its path", "sort": "an adatom's exchange into the top layer", "process": "epitaxy on Si from the vapour, or its doping, pretreatment or contamination", "equation": "N (adatom) + As (top layer) → N (top layer) + As (adatom)", "surface": "Si(001)-2×1, with its top layer of As: rows of dimers, eight to a cell. It is clean. Before the step it holds one adatom, in the lowest place that was found outside the top layer. The displaced atom ends wherever the lowest path that was found leaves it, which needn't be its own lowest place.", "series": [{"series": "an adatom's exchange into the top layer, as the dopant changes (crystal: Si; face: (001)-2×1; cover: none; top layers: with its top layer of As)", "what_changes": "the dopant", "here": "N"}, {"series": "an adatom's exchange into the top layer, as the top layers change (dopant: N; crystal: Si; face: (001)-2×1; cover: none)", "what_changes": "the top layers", "here": "with its top layer of As"}], "method": {"slab": "The slab has 7 atomic layers, and was built at the bulk's r²SCAN+rVV10 lattice constants. Its lowest two layers are held, as is the underside's ending of H. The top's reconstruction and cover were chosen, and weren't tested against others. For this record DFT relaxed all but the 64 held atoms of the slab's 145 (Si₉₆As₁₆NH₃₂), in a periodic cell of 15.37 by 15.37 Å at 90° (2.36 nm²) that is 22.5 Å high.", "dft": "Plane-wave PAW DFT in our DFT code, with a cutoff of 510 eV (around which the plane waves fade out), the single k-point (0.25, 0.25), Gaussian smearing of 0.02 eV and a dipole correction. Structures were converged on r²SCAN+rVV10's own forces, to 0.03 eV/Å unless a doubt says otherwise, by our optimiser, in which a learned potential only chooses the next point. Each energy is then a single point with a search for lower electronic states, magnetic ones included. The values in HSE06-D3(BJ), rev-vdW-DF2 and RPBE are such single points on r²SCAN+rVV10's structures, and not those methods' own minima or saddles. RPBE has no dispersion term, so can put a state that dispersion binds, as it does a large adsorbed molecule, far too high.", "search": "Paths were searched with the potential PET-MAD (PET-MAD-S 1.6, learned from r²SCAN without spin), with D3(BJ) added. It relaxed 32 chains of images to 8 given ends, and found 30 paths, repeats included. 5 of the lowest paths were then tried in DFT. The record gives one that runs downhill from the gas if there is one, and otherwise the lowest, preferring those without side reactions. Each saddle has a negative curvature in DFT, and was followed down on both sides. A lower path, or another reaction altogether, may exist.", "zero_point_terms": "They are harmonic, from the vibrations of 5 atoms at and around the reacting bonds, with all the others held. Each is for r²SCAN+rVV10's own states, and needn't suit a method whose value is between others.", "warnings": "The optimiser's points go through the program's interface for dynamics, which can warn of a trajectory's energy whenever the search jumps to an unrelated structure. A real change of electronic state at a given structure shows against its single point, and is then listed as a doubt."}, "known_errors": ["This sort of step hasn't been checked against measurements. Where 17 of our saddles' energies from the gas were set against experiments, mostly for small molecules on silicon and metals, r²SCAN+rVV10 was off by 0.38 eV on average (70% of their mean size), and too low in 16. On the same structures the error was 0.30 eV (55%) in rev-vdW-DF2, 0.28 eV (51%) in RPBE.", "In 94 random steps of this kind, a second search with two to four times the tries found a path more than 0.1 eV lower, or one with no barrier, in 6, where barriers averaged 1.0 eV. Six slower ones hadn't ended, and neither search can find a mechanism that wasn't among its routes.", "On our structures, mostly of non-metals, VASP's single points repeated 133 of r²SCAN+rVV10's barriers to 0.008 eV on average (1% of their mean size), and 159 reaction energies to 0.012 eV (1%). A finer k-mesh moved such values by under 0.01 eV on average (under 1%), and by 0.17 eV at most.", "Energies are electronic ones, extrapolated to no smearing, with no zero-point, thermal or entropy terms and no spin–orbit coupling. They hold for this slab and coverage, and the slab's size wasn't varied for this case."], "reacting_bonds": {"site_and_mechanism": "the N adatom takes a top As atom's place, and pushes it out onto the surface"}, "outcome": "4 saddles were found on the path.", "values": [{"quantity": "barrier", "definition": "The energy of saddle 3 less that of intermediate 2. It's the path's largest rise from a minimum to a later saddle.", "eV": {"r²SCAN+rVV10": 0.62, "HSE06-D3(BJ)": 0.71, "rev-vdW-DF2": 0.57, "RPBE": 0.49}, "agreement": "The slab's 3 methods with dispersion span 0.14 eV, or 23% of r²SCAN+rVV10's value.", "zero_point_term_to_add_eV": {"r²SCAN+rVV10": -0.02}}, {"quantity": "reverse barrier", "definition": "The energy of saddle 3 less that of the path's end. It's the largest such rise on the way back from the path's end.", "eV": {"r²SCAN+rVV10": 1.47, "HSE06-D3(BJ)": 1.47, "rev-vdW-DF2": 1.41, "RPBE": 1.4}, "agreement": "The slab's 3 methods with dispersion span 0.06 eV, or 4% of r²SCAN+rVV10's value.", "zero_point_term_to_add_eV": {"r²SCAN+rVV10": -0.02}}, {"quantity": "reaction energy", "definition": "The energy of the path's end less that of the surface before the step. It's negative where the step releases energy. The product is the minimum in which this path ends, and may not be the lowest.", "eV": {"r²SCAN+rVV10": -1.09, "HSE06-D3(BJ)": -1.05, "rev-vdW-DF2": -1.1, "RPBE": -1.04}, "agreement": "The slab's 3 methods with dispersion agree on the sign, and span 0.05 eV, or 5% of r²SCAN+rVV10's value. RPBE, without dispersion, has the same sign as r²SCAN+rVV10.", "zero_point_term_to_add_eV": {"r²SCAN+rVV10": 0.02}}], "rate_constants": {"about": "log₁₀ of rates in s⁻¹ over one saddle at one site, by harmonic transition-state theory. Each takes its method's energies, and r²SCAN+rVV10's quantum vibrations of the atoms that the zero-point terms cover, with those under 50 cm⁻¹ raised to that. The spread is that of the methods with dispersion. It isn't the whole error, since tunnelling, other paths, anharmonic motion and the other atoms' entropy are left out. None is given where a barrier is too low for the theory, or from a molecule that the method binds by under 3kT. They haven't been checked against measurements, and aren't rates of growth or etching.", "tables": [{"of": "From intermediate 2 over saddle 3.", "rates": [{"celsius": 400, "log10_per_second": {"r²SCAN+rVV10": 8.1, "HSE06-D3(BJ)": 7.5, "rev-vdW-DF2": 8.5, "RPBE": 9.1}, "spread_in_decades": 1.0}, {"celsius": 600, "log10_per_second": {"r²SCAN+rVV10": 9.2, "HSE06-D3(BJ)": 8.7, "rev-vdW-DF2": 9.4, "RPBE": 9.9}, "spread_in_decades": 0.7}, {"celsius": 800, "log10_per_second": {"r²SCAN+rVV10": 9.8, "HSE06-D3(BJ)": 9.4, "rev-vdW-DF2": 10.1, "RPBE": 10.5}, "spread_in_decades": 0.7}, {"celsius": 1000, "log10_per_second": {"r²SCAN+rVV10": 10.3, "HSE06-D3(BJ)": 9.9, "rev-vdW-DF2": 10.5, "RPBE": 10.8}, "spread_in_decades": 0.6}]}, {"of": "Backwards from the path's end over saddle 3.", "rates": [{"celsius": 400, "log10_per_second": {"r²SCAN+rVV10": 1.7, "HSE06-D3(BJ)": 1.7, "rev-vdW-DF2": 2.2, "RPBE": 2.2}, "spread_in_decades": 0.5}, {"celsius": 600, "log10_per_second": {"r²SCAN+rVV10": 4.3, "HSE06-D3(BJ)": 4.2, "rev-vdW-DF2": 4.6, "RPBE": 4.6}, "spread_in_decades": 0.4}, {"celsius": 800, "log10_per_second": {"r²SCAN+rVV10": 5.8, "HSE06-D3(BJ)": 5.8, "rev-vdW-DF2": 6.1, "RPBE": 6.1}, "spread_in_decades": 0.3}, {"celsius": 1000, "log10_per_second": {"r²SCAN+rVV10": 6.9, "HSE06-D3(BJ)": 6.9, "rev-vdW-DF2": 7.2, "RPBE": 7.2}, "spread_in_decades": 0.3}]}]}, "states": {"about": "All of these are r²SCAN+rVV10's, unless a key names another method. An atom's number is its place in the cell, and a bonded neighbour is any atom within about 1.3 times the sum of the covalent radii, which at a saddle can be a mere contact. Energies count from the surface before the step, with any arriving gas far away. An imaginary wavenumber is from DFT's curvature along a direction that the optimiser's model gave, so its size is a lower limit. Bader's charges are left out where their basins were doubtful, and on a slab with covalent bonds between like atoms, where their signs can mislead. Löwdin's are on another scale, and are too positive by the electrons that their orbitals miss, as their mean shows. Atoms' moments are Hirshfeld's. A slab's gap and edges are those of the whole thin slab at its k-points, surface states and underside included, so they aren't the material's own. Those points omit Γ, so they can overstate even the slab's gap, and serve only to compare states. The dipole is the whole cell's, and is positive where its positive end is on top.", "in_order": [{"state": "the surface before the step", "is": "a minimum", "energy_eV": 0.0, "bonded_neighbours_Å": {"N145": "As12 1.81, As11 1.81", "As12": "N145 1.81, Si28 2.45, Si24 2.47"}, "loewdin_charges_e": {"N145": -0.67, "As12": 0.33, "mean of all atoms": 0.04}, "moments_muB": {"cell": 1.0, "N145": 0.5}, "gap_eV": {"r²SCAN+rVV10": 1.03, "HSE06-D3(BJ)": 1.57}, "band_edges_from_the_vacuum_eV": {"r²SCAN+rVV10": {"highest_filled": -5.51, "lowest_empty": -4.48}, "HSE06-D3(BJ)": {"highest_filled": -5.78, "lowest_empty": -4.21}}, "dipole_e_Å": -0.67}, {"state": "the path's start", "is": "a minimum", "energy_eV": 0.0}, {"state": "saddle 1", "is": "a saddle", "energy_eV": 0.18, "imaginary_wavenumber_per_cm": 263, "bonded_neighbours_Å": {"N145": "As11 1.76, As12 1.76", "As12": "N145 1.76, Si24 2.47, Si28 2.47"}, "loewdin_charges_e": {"N145": -0.73, "As12": 0.39, "mean of all atoms": 0.04}, "moments_muB": {"cell": 1.0, "N145": 0.42}, "gap_eV": {"r²SCAN+rVV10": 0.8, "HSE06-D3(BJ)": 1.29}, "dipole_e_Å": -0.68}, {"state": "intermediate 1", "is": "a minimum", "energy_eV": 0.0}, {"state": "saddle 2", "is": "a saddle", "energy_eV": 0.18, "imaginary_wavenumber_per_cm": 163, "bonded_neighbours_Å": {"N145": "As11 1.85, As12 1.85, Si24 2.24", "As12": "N145 1.85, Si28 2.43, Si24 2.43"}, "loewdin_charges_e": {"N145": -0.69, "As12": 0.29, "mean of all atoms": 0.04}, "moments_muB": {"cell": 1.0, "N145": 0.39, "As12": 0.18}, "gap_eV": {"r²SCAN+rVV10": 0.83, "HSE06-D3(BJ)": 1.34}, "dipole_e_Å": -0.61, "other_bonds_since_the_reactants": "Si24–N145 formed"}, {"state": "intermediate 2", "is": "a minimum", "energy_eV": -0.25, "bonded_neighbours_Å": {"N145": "Si24 1.76, As12 1.87, As11 1.93", "As12": "N145 1.87, Si28 2.37, Si24 2.98"}, "loewdin_charges_e": {"N145": -0.77, "As12": 0.27, "mean of all atoms": 0.04}, "moments_muB": {"cell": 1.0, "As12": 0.63}, "gap_eV": {"r²SCAN+rVV10": 0.99, "HSE06-D3(BJ)": 1.5}, "dipole_e_Å": -0.6, "other_bonds_since_the_reactants": "Si24–N145 formed"}, {"state": "saddle 3", "is": "a saddle", "energy_eV": 0.38, "imaginary_wavenumber_per_cm": 274, "bonded_neighbours_Å": {"N145": "Si24 1.73, As12 1.83, As11 2.31", "As12": "N145 1.83, Si28 2.39, As11 2.63"}, "loewdin_charges_e": {"N145": -0.77, "As12": 0.38, "mean of all atoms": 0.04}, "moments_muB": {"cell": 1.0, "As12": 0.35, "N145": 0.3}, "gap_eV": {"r²SCAN+rVV10": 0.82, "HSE06-D3(BJ)": 1.27}, "dipole_e_Å": -0.62, "other_bonds_since_the_reactants": "As11–As12 and Si24–N145 formed, and As12–Si24 parted"}, {"state": "intermediate 3", "is": "a minimum", "energy_eV": -0.64, "bonded_neighbours_Å": {"N145": "Si24 1.70, As12 1.75", "As12": "N145 1.75, Si28 2.48, As11 2.60"}, "loewdin_charges_e": {"N145": -0.75, "As12": 0.48, "mean of all atoms": 0.04}, "moments_muB": {"cell": 1.0, "N145": 0.4, "As12": 0.19, "Si28": 0.12}, "gap_eV": {"r²SCAN+rVV10": 0.81, "HSE06-D3(BJ)": 1.32}, "dipole_e_Å": -0.63, "other_bonds_since_the_reactants": "As11–As12 and Si24–N145 formed, and As11–N145 and As12–Si24 parted"}, {"state": "saddle 4", "is": "a saddle", "energy_eV": -0.37, "imaginary_wavenumber_per_cm": 222, "bonded_neighbours_Å": {"N145": "Si24 1.74, Si28 2.35, As12 1.80", "As12": "N145 1.80, Si28 2.49, As11 2.55"}, "loewdin_charges_e": {"N145": -0.77, "As12": 0.44, "mean of all atoms": 0.04}, "moments_muB": {"cell": 1.0, "N145": 0.31, "As12": 0.3}, "gap_eV": {"r²SCAN+rVV10": 0.76, "HSE06-D3(BJ)": 1.25}, "dipole_e_Å": -0.59, "other_bonds_since_the_reactants": "As11–As12, Si24–N145 and Si28–N145 formed, and As11–N145 and As12–Si24 parted"}, {"state": "the path's end", "is": "a minimum", "energy_eV": -1.09, "bonded_neighbours_Å": {"N145": "Si28 1.80, Si24 1.80, As12 1.90", "As12": "N145 1.90, As11 2.48"}, "loewdin_charges_e": {"N145": -0.84, "As12": 0.37, "mean of all atoms": 0.04}, "moments_muB": {"cell": 1.0, "As12": 0.7}, "gap_eV": {"r²SCAN+rVV10": 1.01, "HSE06-D3(BJ)": 1.47}, "dipole_e_Å": -0.58, "other_bonds_since_the_reactants": "As11–As12, Si24–N145 and Si28–N145 formed, and As11–N145, As12–Si24 and As12–Si28 parted"}]}, "structures": {"about": "Positions in Å of the reacting groups and the atoms that hold them, with the vacuum along +z. The slab is periodic in its plane, so two bonded atoms may be printed a cell apart. The minima and saddles are r²SCAN+rVV10's.", "the path's start": "As11 7.90 7.71 15.23; As12 11.32 7.71 15.23; Si24 11.41 5.73 13.76; Si28 11.45 9.65 13.75; N145 9.61 8.25 15.49", "saddle 1": "As11 7.88 7.69 15.24; As12 11.34 7.69 15.24; Si24 11.44 5.72 13.75; Si28 11.44 9.65 13.76; N145 9.61 7.68 15.56", "saddle 2": "As11 8.15 7.57 15.16; As12 11.56 7.80 15.23; Si24 11.30 5.81 13.85; Si28 11.46 9.72 13.74; N145 9.90 6.98 15.14", "saddle 3": "As11 8.43 7.63 15.21; As12 10.90 8.41 15.63; Si24 11.23 5.65 13.82; Si28 11.45 9.80 13.76; N145 10.55 6.75 14.96", "saddle 4": "As11 7.92 7.70 15.23; As12 10.39 8.15 15.63; Si24 11.46 5.81 13.67; Si28 11.34 9.57 13.82; N145 11.54 7.33 14.50", "the path's end": "As11 7.74 7.69 15.20; As12 10.10 7.70 15.96; Si24 11.40 6.05 13.70; Si28 11.40 9.32 13.70; N145 11.25 7.69 14.45"}, "run_times": ["relaxations with the learned potential PET-MAD and D3(BJ), 5 runs (145 atoms): 52 to 296 s each on 8 vCPUs (AMD EPYC, Intel Xeon).", "r²SCAN+rVV10 relaxation in our DFT code, with the learned potential PET-MAD choosing the steps, 5 runs (145 atoms): 297 to 923 s each on 16 vCPUs (AMD EPYC, Intel Xeon).", "r²SCAN+rVV10 single point in our DFT code, with a search for lower electronic states, 14 runs (145 atoms): 176 to 335 s each on 16 vCPUs (AMD EPYC).", "search for the step's paths with the learned potential PET-MAD and D3(BJ) (145 atoms): 2,941 s on 16 vCPUs (Intel Xeon).", "r²SCAN+rVV10 search for saddles and their ends in our DFT code, with the learned potential PET-MAD choosing the steps (145 atoms): 7,731 s on 16 vCPUs (AMD EPYC).", "rev-vdW-DF2 single point in our DFT code, with a search for lower electronic states (145 atoms): 129 s on 16 vCPUs (AMD EPYC).", "RPBE single point in our DFT code, with a search for lower electronic states (145 atoms): 153 s on 16 vCPUs (AMD EPYC).", "HSE06-D3(BJ) single point in our DFT code, with a search for lower electronic states (145 atoms): 22 s on one H100.", "rev-vdW-DF2 single points on 7 structures in our DFT code, with a search for lower electronic states (145 atoms): 1,120 s on 16 vCPUs (AMD EPYC).", "RPBE single points on 7 structures in our DFT code, with a search for lower electronic states (145 atoms): 862 s on 16 vCPUs (AMD EPYC).", "HSE06-D3(BJ) single points on 7 structures in our DFT code, with a search for lower electronic states (145 atoms): 137 s on one H200.", "r²SCAN+rVV10 force constants by finite differences in our DFT code, 8 runs (145 atoms): 828 to 1,485 s each on 16 vCPUs (AMD EPYC, Intel Xeon)."]}